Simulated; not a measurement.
{"material": "amorphous Ta₆₇Ge₂₄Ba₉ oxide", "nominal_atomic_percent": {"Ba": 2.77, "Ge": 7.4, "O": 69.18, "Ta": 20.65}, "how_its_cells_were_made": "The learned potential PET-MAD-S 1.6 cooled 6 melts of about 97 atoms (starting temperature 4200 to 4500 K) at 92 to 98 K/ps, with its pressure corrected to DFT's, to 45% of their starting temperature, and then to 300 K in a few ps. VASP, in r²SCAN+rVV10 without spin, then relaxed each glass's atoms and volume at 0 K. Springs kept the hot anions from pairing. So fast a quench leaves more disorder than a real glass has, and the composition may really crystallise or unmix.", "cell": "Number 5 of 6. One cell's values scatter about the glass's.", "atoms_in_the_cell": {"Ba": 3, "Ge": 7, "O": 67, "Ta": 20}, "structure": {"method": "A learned potential's quench, last relaxed in r²SCAN+rVV10 by our DFT code.", "cubic_cell_side_angstrom": 10.997, "positions_angstrom": {"Ba": [[7.34, 4.21, 10.41], [5.75, 1.56, 7.64], [9.0, 10.94, 1.47]], "Ge": [[10.89, 4.66, 1.09], [0.2, 1.31, 4.22], [9.22, 0.97, 8.49], [6.45, 4.89, 2.6], [1.14, 4.02, 3.93], [2.12, 9.52, 10.27], [1.4, 5.21, 7.52]], "O": [[7.6, 8.64, 1.72], [3.42, 5.11, 0.56], [7.83, 4.09, 3.32], [3.93, 1.86, 0.76], [7.11, 1.39, 2.86], [9.8, 8.07, 0.81], [10.8, 4.59, 7.89], [5.51, 8.59, 3.33], [6.52, 9.02, 10.46], [2.78, 4.29, 4.3], [1.09, 1.15, 0.68], [7.76, 6.93, 3.9], [6.98, 7.35, 8.33], [0.45, 7.54, 8.56], [4.25, 1.32, 3.18], [10.12, 7.6, 3.48], [0.83, 10.23, 9.35], [6.17, 2.8, 5.05], [8.96, 3.48, 5.65], [9.44, 5.42, 1.66], [8.05, 9.66, 4.0], [8.72, 2.64, 8.22], [5.85, 3.6, 1.56], [2.76, 10.27, 3.1], [5.47, 10.63, 1.44], [2.01, 3.21, 9.98], [0.95, 3.82, 2.18], [4.15, 7.81, 0.97], [5.23, 5.09, 3.8], [4.75, 4.66, 6.62], [9.28, 8.78, 9.11], [4.16, 7.44, 7.26], [7.23, 4.82, 7.7], [1.9, 9.32, 7.02], [6.94, 1.57, 0.1], [7.73, 0.08, 8.6], [1.6, 0.52, 5.57], [6.96, 6.18, 1.55], [9.72, 1.98, 3.41], [10.92, 5.2, 4.23], [10.34, 3.42, 10.96], [1.38, 8.16, 0.07], [3.16, 0.82, 7.91], [2.31, 3.74, 7.13], [9.88, 0.95, 10.09], [8.19, 0.94, 5.61], [7.63, 9.14, 6.4], [9.27, 6.11, 6.25], [10.48, 10.71, 4.32], [10.35, 8.66, 6.06], [0.52, 1.83, 8.23], [4.85, 3.18, 9.44], [2.01, 6.67, 2.65], [10.02, 10.86, 7.31], [1.63, 1.52, 3.2], [9.22, 5.98, 9.78], [0.69, 5.91, 0.16], [1.19, 6.39, 6.22], [3.42, 9.03, 9.27], [6.05, 6.96, 5.82], [4.25, 10.13, 5.65], [5.0, 5.74, 9.28], [3.66, 2.06, 5.62], [2.94, 10.37, 0.49], [5.58, 9.83, 7.97], [2.42, 5.68, 8.83], [0.63, 2.78, 5.18]], "Ta": [[5.72, 6.14, 7.58], [5.73, 8.83, 1.37], [3.57, 4.43, 9.81], [10.6, 6.79, 5.19], [2.51, 6.77, 1.0], [7.97, 2.44, 4.23], [5.76, 1.66, 1.45], [6.76, 8.24, 4.7], [2.74, 0.76, 1.72], [9.02, 4.36, 7.21], [4.5, 3.81, 5.02], [3.31, 0.31, 4.55], [0.51, 2.12, 10.2], [8.77, 7.14, 2.19], [10.32, 7.32, 10.14], [0.21, 9.23, 7.76], [1.99, 1.85, 6.99], [7.26, 9.15, 8.78], [3.85, 9.2, 7.44], [8.98, 10.24, 5.5]]}}, "density": {"method": "The volume that VASP's r²SCAN+rVV10 gave after the learned potential's quench.", "known_error": "It was 4% from the measured density (root mean square) in 45 oxide glasses and dense films.", "g_per_cm3": 7.01}, "thermal_conductivity": {"method": "Calculated by the harmonic theory of Allen and Feldman, in r²SCAN+rVV10 without spin, by our plane-wave PAW DFT code. That relaxed the cell's atoms again at its volume, to 0.003 eV/Å, and found its force constants by perturbation theory, at 500 eV and Γ. They were interpolated to 4×4×4 wavevectors, with the long-ranged forces of the Born charges. A mode's diffusivity sums its couplings to the others by the heat flux, and we gave that sum's delta function a Gaussian's standard deviation of 1.1 meV, which is four spacings of the lower half of the modes. The modes have Bose–Einstein statistics, and the structure is frozen at every temperature. Anharmonicity, the long free paths of sound waves, any electrons' heat and a film's interfaces are left out.", "known_error": "It usually reads low, and it failed its check on films. For about 55 bulk oxide glasses at room temperature, it gave a median 0.8 of the measured value, and 0.65 to 1.1 for eight in ten. About a quarter of those were measured as diffusivities, which we multiplied by our own heat capacities. For 19 oxide and nitride films the median was 0.8 too, but that range was 0.5 to 1.6, and it predicted the changes between one laboratory's films no better than assuming none. In–Zn and In–Ga–Zn oxides read 0.45 to 0.75, and no oxide of Hf or Zr could be checked. Other temperatures are nearly unchecked, and the cold values can be much lower still, as Si₃N₄'s was at 100 K.", "cautions": ["Some of these results are doubtful; see the notes after them."], "at_300_k_w_per_m_k": 0.651, "along_x_y_and_z_at_300_k_w_per_m_k": [0.672, 0.633, 0.646], "by_temperature_w_per_m_k": {"100 K": 0.358, "150 K": 0.472, "200 K": 0.551, "250 K": 0.608, "300 K": 0.651, "400 K": 0.706, "500 K": 0.739, "600 K": 0.76}, "notes_on_the_results": {"cautions": ["In this cell, some interpolated modes away from Γ are imaginary, and are left out."]}}, "dielectric_response": {"method": "Perturbation theory in r²SCAN+rVV10 by our DFT code, on a shifted 2×2×2 mesh, with the ions' part from the harmonic modes at Γ. One soft mode can dominate that part in a cell.", "known_error": "These weren't themselves checked against measurements. In 356 oxide cells both constants were a median 2% above those of a method in VASP, whose static constant erred by about 25% against measured oxides. That one was 1.6 to 1.8 times too high for five of nine films with much La or Zr, and only 0.4 to 0.6 of the four highest measured constants, those of Nb₂O₅, SrTa₂O₆, LaLuO₃ and a bismuth borate.", "electronic_dielectric_constant": 3.99, "static_dielectric_constant": 18.3, "mean_born_charges_e": {"Ba": 2.88, "Ge": 3.91, "O": -2.32, "Ta": 5.97}}, "run_times": ["r²SCAN+rVV10 relaxation, perturbation theory with a field and Allen–Feldman sums in our DFT code (97 atoms): 582 s on 16 vCPUs (AMD EPYC)."]}